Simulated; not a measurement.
{"material": "TaIr₃ on GaAs(001)", "family": "metallic compounds on III–V and II–VI semiconductors", "design": {"semiconductor": "GaAs", "face": "(001)", "contact": "TaIr3"}, "name": "TaIr₃ on GaAs(001)", "semiconductor": "GaAs", "semiconductor_face": "(001)", "contact": "TaIr3", "contact_structure": "relaxed from COD 1538001", "contact_space_group": "Pm-3m", "spin": "none, so any magnetic order is left out", "terminating_element": null, "segregated_element": null, "method": "Periodic cells of alternating semiconductor and contact, each with two interfaces and its own orientation of the contact, which takes the strain. The learned potential PET-MAD chose each cell's endings and arrangement. Our DFT code then relaxed all but the semiconductor's middle in r²SCAN (PAW, 480 eV). A barrier joins r²SCAN's Fermi level to the bulk's HSE06 band edges through the electrostatic potential in that middle, with spin–orbit coupling in the valence edge. It and the interface energy are means of the cell's two interfaces. The interface energy is against the bulk semiconductor and the strained contact, whose strain energy is the learned potential's, at the chemical potentials given, which are in the middle of any range that is left free, and against the pure element for any added atoms. That with no reservoir has each cell at the potentials that favour it least, of those that the two crystals allow. A relaxation has settled once its forces are under 0.12 eV/Å and the next step promises under 0.03 eV, or once they are under 0.35 eV/Å and two steps have gained under 0.03 eV.", "check_against_measurements": {"summary": "This method failed its comparison with measurements on such contacts. Against 47 published barriers of cleanly laid contacts on III–V crystals, nearly all pure metals and two on an antimony-covered face, it was 0.30 eV off (root mean square), and 0.19 eV too low on average. The difference between two contacts on one crystal was 0.22 eV off, which is worse than the 0.17 eV of predicting none, though the difference between two semiconductors under one metal did beat that. These compounds, the ordered alloys and interface energies are unchecked. So these values are this method's, and aren't known to be a real contact's.", "properties": {}}, "notes": ["arsenic's chemical potential is against its layers as r²SCAN relaxed them, which lie much further apart than in grey arsenic", "every interface is clean and at 0 K; the search lets the outer 3 to 4 Å of each crystal mix, which for a reactive metal can take up most or all of the contact, as that may be only 11 Å thick", "the search is short and can miss the lowest arrangement, and the barriers have no image lowering or band bending", "the k-mesh is shifted to leave out the zone's centre, so states at a band's very edge aren't sampled; a negative barrier means that the Fermi level lies in the band, and its size is rough", "VASP supplied the band edges' small steps from the k-mesh to the true extrema, and the spin–orbit shift"], "caution": "Some of these results are doubtful; see the notes after them.", "electron_barrier_eV": 0.63, "hole_barrier_eV": 0.59, "hse06_band_gap_eV": 1.23, "interface_energy_J_per_m2": 1.12, "interface_energy_with_no_reservoir_J_per_m2": 1.75, "values_are": "means over the cells", "cells_without_a_result": 0, "barrier_standard_error_eV": 0.36, "barrier_standard_error_is": "from these cells' scatter", "chemical_potentials_against_the_elements_eV": {"Ga": -0.45, "As": -0.45, "Ta": -1.5, "Ir": -0.5}, "cells": [{"contact_face": "(100)", "contact_strains_percent": [2.9, 2.9], "area_angstrom2": 64.3, "formula": "As36Ga32Ir44Ta12", "electron_barrier_eV": 0.27, "hole_barrier_eV": 0.95, "interface_energy_J_per_m2": 0.95, "k_mesh": [4, 4, 1], "largest_force_eV_per_angstrom": 0.064, "relaxation_settled": true, "thickest_mixed_layer_angstrom": 0.0, "contact_atoms": 56, "contact_atoms_over_3.6_angstrom_from_the_semiconductors": 32, "structure_from_the_learned_potential": {"lattice_angstrom": [[8.019, 0.0, 0.0], [0.0, 8.019, 0.0], [4.001, 0.017, 37.216]], "species": ["Ir", "Ir", "Ir", "Ir", "Ta", "Ta", "Ta", "Ta", "Ir", "Ir", "Ir", "Ir", "Ir", "Ir", "Ir", "Ir", "As", "As", "As", "As", "Ga", "Ga", "Ga", "Ga", "As", "As", "As", "As", "Ga", "Ga", "Ga", "Ga", "As", "As", "As", "As", "Ga", "Ga", "Ga", "Ga", "As", "As", "As", "As", "Ga", "Ga", "Ga", "Ga", "As", "As", "As", "As", "Ga", "Ga", "Ga", "Ga", "As", "As", "As", "As", "Ga", "Ga", "Ga", "Ga", "As", "As", "As", "As", "Ga", "Ga", "Ga", "Ga", "As", "As", "As", "As", "Ga", "Ga", "Ga", "Ga", "As", "As", "As", "As", "Ir", "Ir", "Ir", "Ir", "Ir", "Ir", "Ir", "Ir", "Ta", "Ta", "Ta", "Ta", "Ir", "Ir", "Ir", "Ir", "Ir", "Ir", "Ir", "Ir", "Ir", "Ir", "Ir", "Ir", "Ta", "Ta", "Ta", "Ta", "Ir", "Ir", "Ir", "Ir", "Ir", "Ir", "Ir", "Ir", "Ir", "Ir", "Ir", "Ir"], "cartesian_positions_angstrom": [[4.014, 1.992, -14.794], [0.004, 1.992, -14.794], [0.002, 6.002, -14.794], [4.015, 6.002, -14.794], [2.006, 8.009, -14.736], [2.006, 3.998, -14.736], [6.016, 3.999, -14.735], [6.016, 8.007, -14.735], [2.01, 6.002, -12.93], [2.01, 1.993, -12.928], [6.02, 1.993, -12.927], [6.02, 6.002, -12.925], [0.005, 3.997, -12.889], [4.013, 8.007, -12.889], [4.013, 3.997, -12.889], [0.005, 8.007, -12.889], [0.006, 6.002, -11.398], [4.011, 6.002, -11.398], [0.004, 1.993, -11.398], [4.013, 1.993, -11.398], [6.018, 6.009, -9.915], [6.018, 2.0, -9.913], [2.009, 2.0, -9.912], [2.009, 6.009, -9.909], [6.016, 4.004, -8.528], [6.016, 8.014, -8.528], [2.006, 4.003, -8.526], [2.006, 8.015, -8.526], [8.02, -0.002, -7.091], [4.011, -0.002, -7.091], [4.011, 4.009, -7.091], [8.02, 4.009, -7.091], [4.01, 6.012, -5.684], [4.01, 2.003, -5.684], [8.02, 6.013, -5.684], [8.02, 2.002, -5.684], [6.015, 2.005, -4.253], [6.015, 6.015, -4.253], [2.005, 2.005, -4.253], [2.005, 6.015, -4.253], [6.015, 4.01, -2.835], [6.015, 0.0, -2.835], [2.005, 4.01, -2.835], [2.005, 0.0, -2.835], [0.0, 0.0, -1.418], [0.0, 4.01, -1.418], [4.01, 0.0, -1.418], [4.01, 4.01, -1.418], [0.0, 2.005, 0.0], [0.0, 6.015, 0.0], [4.01, 2.005, 0.0], [4.01, 6.015, 0.0], [2.005, 6.015, 1.418], [2.005, 2.005, 1.418], [6.015, 6.015, 1.418], [6.015, 2.005, 1.418], [2.005, 0.0, 2.835], [2.005, 4.01, 2.835], [6.015, 0.0, 2.835], [6.015, 4.01, 2.835], [4.01, 4.01, 4.253], [4.01, 0.0, 4.253], [8.019, 4.01, 4.253], [8.019, 0.0, 4.253], [4.009, 6.014, 5.684], [4.009, 2.004, 5.684], [8.018, 6.014, 5.684], [8.018, 2.004, 5.684], [2.004, 6.018, 7.091], [6.013, 2.008, 7.091], [2.004, 2.008, 7.091], [6.013, 6.018, 7.091], [6.016, 4.011, 8.527], [2.006, 4.012, 8.527], [6.016, 8.021, 8.528], [2.006, 8.021, 8.528], [4.011, 4.01, 9.913], [0.001, 4.01, 9.914], [0.001, 0.001, 9.915], [4.011, 8.02, 9.915], [4.006, 6.015, 11.4], [4.006, 2.006, 11.4], [-0.003, 2.006, 11.4], [-0.004, 6.015, 11.4], [2.0, 6.017, 12.893], [6.01, 2.007, 12.893], [6.01, 6.017, 12.893], [2.0, 2.007, 12.893], [4.007, 0.002, 12.933], [-0.003, 0.002, 12.933], [4.007, 4.012, 12.934], [-0.003, 4.012, 12.934], [1.999, 0.004, 14.743], [6.009, 0.004, 14.743], [6.009, 4.013, 14.744], [1.999, 4.014, 14.744], [-0.004, 6.016, 14.804], [4.006, 6.016, 14.804], [4.006, 2.006, 14.804], [-0.004, 2.006, 14.804], [6.011, 2.008, 16.714], [6.011, 6.018, 16.713], [2.002, 2.008, 16.713], [2.002, 6.018, 16.714], [-0.004, 0.005, 16.703], [-0.004, 4.015, 16.703], [4.006, 0.005, 16.703], [4.006, 4.015, 16.703], [6.009, 0.005, 18.612], [6.009, 4.016, 18.612], [1.999, 0.006, 18.612], [1.999, 4.015, 18.612], [-0.006, 2.008, 18.613], [-0.006, 6.018, 18.613], [4.004, 2.008, 18.613], [4.004, 6.018, 18.613], [6.011, 2.009, 20.52], [6.011, 6.019, 20.52], [2.001, 2.009, 20.52], [2.001, 6.019, 20.519], [-0.004, 0.006, 20.51], [-0.004, 4.016, 20.511], [4.005, 0.006, 20.511], [4.005, 4.016, 20.51]]}, "structure_relaxed_in_r2scan": {"lattice_angstrom": [[8.019, 0.0, 0.0], [0.0, 8.019, 0.0], [4.002, 0.013, 37.147]], "species": ["Ir", "Ir", "Ir", "Ir", "Ta", "Ta", "Ta", "Ta", "Ir", "Ir", "Ir", "Ir", "Ir", "Ir", "Ir", "Ir", "As", "As", "As", "As", "Ga", "Ga", "Ga", "Ga", "As", "As", "As", "As", "Ga", "Ga", "Ga", "Ga", "As", "As", "As", "As", "Ga", "Ga", "Ga", "Ga", "As", "As", "As", "As", "Ga", "Ga", "Ga", "Ga", "As", "As", "As", "As", "Ga", "Ga", "Ga", "Ga", "As", "As", "As", "As", "Ga", "Ga", "Ga", "Ga", "As", "As", "As", "As", "Ga", "Ga", "Ga", "Ga", "As", "As", "As", "As", "Ga", "Ga", "Ga", "Ga", "As", "As", "As", "As", "Ir", "Ir", "Ir", "Ir", "Ir", "Ir", "Ir", "Ir", "Ta", "Ta", "Ta", "Ta", "Ir", "Ir", "Ir", "Ir", "Ir", "Ir", "Ir", "Ir", "Ir", "Ir", "Ir", "Ir", "Ta", "Ta", "Ta", "Ta", "Ir", "Ir", "Ir", "Ir", "Ir", "Ir", "Ir", "Ir", "Ir", "Ir", "Ir", "Ir"], "cartesian_positions_angstrom": [[4.013, 1.995, -14.78], [0.004, 1.995, -14.78], [0.004, 6.005, -14.78], [4.014, 6.005, -14.78], [2.009, 8.01, -14.693], [2.009, 4.0, -14.693], [6.018, 4.0, -14.693], [6.018, 8.01, -14.693], [2.008, 6.005, -12.932], [2.008, 1.996, -12.931], [6.018, 1.996, -12.931], [6.018, 6.005, -12.93], [0.003, 4.0, -12.901], [4.013, 8.01, -12.901], [4.013, 4.0, -12.901], [0.003, 8.01, -12.901], [0.005, 6.005, -11.387], [4.012, 6.005, -11.387], [0.004, 1.995, -11.387], [4.013, 1.995, -11.387], [6.018, 6.01, -9.931], [6.018, 2.0, -9.929], [2.008, 2.0, -9.929], [2.008, 6.01, -9.928], [6.016, 4.006, -8.525], [6.016, 8.014, -8.525], [2.007, 4.005, -8.524], [2.007, 8.015, -8.524], [8.021, -0.003, -7.104], [4.012, -0.003, -7.104], [4.012, 4.007, -7.104], [8.021, 4.007, -7.104], [4.01, 6.012, -5.676], [4.01, 2.003, -5.676], [8.02, 6.012, -5.676], [8.02, 2.003, -5.676], [6.015, 2.005, -4.253], [6.015, 6.015, -4.253], [2.005, 2.005, -4.253], [2.005, 6.015, -4.253], [6.015, 4.01, -2.835], [6.015, 0.0, -2.835], [2.005, 4.01, -2.835], [2.005, 0.0, -2.835], [0.0, 0.0, -1.418], [0.0, 4.01, -1.418], [4.01, 0.0, -1.418], [4.01, 4.01, -1.418], [0.0, 2.005, 0.0], [0.0, 6.015, 0.0], [4.01, 2.005, 0.0], [4.01, 6.015, 0.0], [2.005, 6.015, 1.418], [2.005, 2.005, 1.418], [6.015, 6.015, 1.418], [6.015, 2.005, 1.418], [2.005, 0.0, 2.835], [2.005, 4.01, 2.835], [6.015, 0.0, 2.835], [6.015, 4.01, 2.835], [4.01, 4.01, 4.253], [4.01, 0.0, 4.253], [8.019, 4.01, 4.253], [8.019, 0.0, 4.253], [4.009, 6.015, 5.679], [4.009, 2.005, 5.679], [8.018, 6.015, 5.679], [8.018, 2.005, 5.679], [2.003, 6.016, 7.109], [6.013, 2.006, 7.109], [2.003, 2.006, 7.109], [6.013, 6.016, 7.109], [6.013, 4.011, 8.532], [2.003, 4.011, 8.532], [6.013, 8.021, 8.532], [2.003, 8.021, 8.532], [4.008, 4.012, 9.941], [-0.002, 4.012, 9.941], [-0.002, 0.002, 9.942], [4.008, 8.021, 9.942], [4.006, 6.017, 11.406], [4.006, 2.007, 11.406], [-0.004, 2.007, 11.406], [-0.004, 6.017, 11.406], [2.001, 6.017, 12.923], [6.01, 2.007, 12.923], [6.01, 6.017, 12.923], [2.001, 2.007, 12.923], [4.006, 0.003, 12.955], [-0.004, 0.003, 12.955], [4.006, 4.012, 12.955], [-0.004, 4.012, 12.955], [2.001, 0.003, 14.717], [6.01, 0.003, 14.717], [6.01, 4.013, 14.717], [2.001, 4.013, 14.717], [-0.004, 6.017, 14.803], [4.005, 6.017, 14.803], [4.005, 2.008, 14.803], [-0.004, 2.007, 14.803], [6.01, 2.008, 16.681], [6.01, 6.018, 16.681], [2.001, 2.008, 16.681], [2.0, 6.018, 16.681], [-0.004, 0.003, 16.711], [-0.004, 4.012, 16.711], [4.005, 0.003, 16.711], [4.005, 4.012, 16.711], [6.01, 0.004, 18.586], [6.01, 4.013, 18.586], [2.001, 0.003, 18.586], [2.001, 4.013, 18.586], [-0.004, 2.008, 18.587], [-0.004, 6.018, 18.587], [4.006, 2.008, 18.587], [4.006, 6.018, 18.587], [6.01, 2.008, 20.462], [6.01, 6.018, 20.462], [2.001, 2.008, 20.462], [2.001, 6.018, 20.462], [-0.004, 0.003, 20.492], [-0.004, 4.013, 20.492], [4.006, 0.003, 20.492], [4.006, 4.013, 20.492]]}}, {"contact_face": "(100)", "contact_strains_percent": [2.9, 2.9], "area_angstrom2": 80.4, "formula": "As41Ga42Ir55Ta15", "electron_barrier_eV": 0.99, "hole_barrier_eV": 0.23, "interface_energy_J_per_m2": 1.29, "rough_electron_barriers_at_the_semiconductors_upper_and_lower_faces_from_the_field_in_its_middle_eV": [0.94, 1.05], "k_mesh": [4, 4, 1], "largest_force_eV_per_angstrom": 0.106, "relaxation_settled": true, "thickest_mixed_layer_angstrom": 0.0, "contact_atoms": 70, "contact_atoms_over_3.6_angstrom_from_the_semiconductors": 37, "structure_from_the_learned_potential": {"lattice_angstrom": [[4.01, 8.019, 0.0], [-8.019, 4.01, 0.0], [-0.632, -3.816, 36.36]], "species": ["Ir", "Ir", "Ir", "Ir", "Ir", "Ta", "Ta", "Ta", "Ta", "Ta", "Ir", "Ir", "Ir", "Ir", "Ir", "Ir", "Ir", "Ir", "Ir", "Ir", "As", "As", "As", "Ga", "Ga", "Ga", "Ga", "Ga", "Ga", "As", "As", "As", "As", "As", "Ga", "Ga", "Ga", "Ga", "Ga", "As", "As", "As", "As", "As", "Ga", "Ga", "Ga", "Ga", "Ga", "As", "As", "As", "As", "As", "Ga", "Ga", "Ga", "Ga", "Ga", "As", "As", "As", "As", "As", "Ga", "Ga", "Ga", "Ga", "Ga", "As", "As", "As", "As", "As", "Ga", "Ga", "Ga", "Ga", "Ga", "As", "As", "As", "As", "As", "Ga", "Ga", "Ga", "Ga", "Ga", "As", "As", "As", "As", "As", "Ga", "Ga", "Ga", "Ga", "Ga", "Ga", "As", "As", "As", "Ir", "Ir", "Ir", "Ir", "Ir", "Ir", "Ir", "Ir", "Ir", "Ir", "Ta", "Ta", "Ta", "Ta", "Ta", "Ir", "Ir", "Ir", "Ir", "Ir", "Ir", "Ir", "Ir", "Ir", "Ir", "Ir", "Ir", "Ir", "Ir", "Ir", "Ta", "Ta", "Ta", "Ta", "Ta", "Ir", "Ir", "Ir", "Ir", "Ir", "Ir", "Ir", "Ir", "Ir", "Ir", "Ir", "Ir", "Ir", "Ir", "Ir"], "cartesian_positions_angstrom": [[0.48, 2.3, -14.388], [-4.301, 8.676, -14.388], [1.223, 7.955, -14.352], [-5.08, 3.078, -14.345], [-1.931, 5.508, -14.334], [-4.733, 5.91, -14.357], [-3.935, 11.516, -14.356], [0.853, 5.109, -14.339], [-2.322, 2.68, -14.319], [-1.491, 8.326, -14.315], [2.479, 6.3, -12.595], [-6.33, 4.718, -12.518], [-2.74, 9.908, -12.503], [-1.134, 1.07, -12.498], [-0.724, 3.889, -12.483], [-5.909, 7.497, -12.472], [-3.132, 7.125, -12.439], [-0.316, 6.708, -12.423], [-3.508, 4.316, -12.406], [0.102, 9.531, -12.318], [0.422, 2.263, -11.004], [-4.619, 5.907, -10.945], [-4.467, 8.953, -10.934], [-5.366, 3.109, -10.822], [1.44, 7.64, -10.806], [-1.526, 8.334, -10.746], [-1.668, 5.482, -10.694], [-2.358, 2.545, -10.603], [-6.139, 6.094, -8.94], [-1.991, 4.078, -8.653], [1.917, 8.379, -8.561], [-1.995, 7.684, -8.48], [1.988, 4.386, -8.445], [-5.974, 3.747, -8.453], [3.885, 7.917, -7.174], [-0.012, 8.012, -7.132], [-4.018, 8.05, -7.111], [-0.014, 4.029, -7.072], [-3.949, 4.004, -7.081], [-3.998, 1.991, -5.664], [-4.004, 6.025, -5.678], [-4.008, 10.014, -5.65], [-0.006, 1.957, -5.716], [-0.008, 6.031, -5.648], [2.005, 6.015, -4.253], [-2.005, 2.005, -4.253], [-2.005, 6.015, -4.253], [-2.005, 10.024, -4.253], [-6.015, 6.015, -4.253], [2.005, 8.019, -2.835], [-2.005, 4.01, -2.835], [-2.005, 8.019, -2.835], [-6.015, 4.01, -2.835], [2.005, 4.01, -2.835], [-4.01, 8.019, -1.418], [4.01, 8.019, -1.418], [0.0, 4.01, -1.418], [0.0, 8.019, -1.418], [-4.01, 4.01, -1.418], [-4.01, 10.024, 0.0], [0.0, 2.005, 0.0], [0.0, 6.015, 0.0], [-4.01, 2.005, 0.0], [-4.01, 6.015, 0.0], [-2.005, 6.015, 1.418], [-2.005, 10.024, 1.418], [-6.015, 6.015, 1.418], [2.005, 6.015, 1.418], [-2.005, 2.005, 1.418], [-2.005, 8.019, 2.835], [-6.015, 4.01, 2.835], [2.005, 4.01, 2.835], [2.005, 8.019, 2.835], [-2.005, 4.01, 2.835], [0.0, 4.01, 4.253], [0.0, 8.019, 4.253], [-4.01, 4.01, 4.253], [-4.01, 8.019, 4.253], [0.0, 0.0, 4.253], [-0.011, 5.995, 5.668], [-3.988, 1.99, 5.634], [-3.998, 6.047, 5.636], [-3.956, 10.016, 5.728], [0.009, 2.01, 5.692], [-5.981, 6.067, 7.085], [-2.016, 1.978, 7.101], [1.993, 5.998, 7.098], [-2.011, 6.016, 7.112], [-1.882, 9.907, 7.17], [-2.457, 4.025, 8.383], [-5.62, 4.045, 8.451], [1.66, 8.008, 8.47], [-2.291, 7.935, 8.581], [1.958, 4.009, 8.645], [-4.024, 11.901, 8.886], [-4.387, 7.647, 10.508], [-2.112, 4.5, 10.719], [0.714, 4.318, 10.745], [-1.485, 7.455, 10.796], [-4.962, 4.649, 10.808], [0.266, 1.375, 10.922], [-2.794, 1.553, 10.929], [-4.134, 10.434, 10.979], [-3.383, 6.121, 12.28], [-0.97, 2.873, 12.402], [-0.554, 5.7, 12.404], [-6.177, 6.512, 12.403], [2.671, 8.118, 12.459], [2.274, 5.292, 12.477], [-2.937, 8.888, 12.478], [-3.749, 3.275, 12.493], [-6.582, 3.688, 12.498], [-0.146, 8.494, 12.58], [-2.169, 4.529, 14.297], [-4.541, 7.703, 14.304], [1.049, 6.868, 14.326], [0.249, 1.287, 14.34], [-1.355, 10.099, 14.341], [0.641, 4.079, 14.324], [-4.943, 4.935, 14.332], [-1.802, 7.236, 14.336], [-2.516, 1.709, 14.374], [-4.158, 10.5, 14.378], [-0.551, 5.685, 16.262], [-2.961, 8.892, 16.264], [2.662, 8.099, 16.264], [-3.759, 3.306, 16.256], [-6.162, 6.505, 16.266], [2.26, 5.278, 16.262], [-0.148, 8.495, 16.243], [-6.56, 3.705, 16.263], [-0.95, 2.901, 16.27], [-3.36, 6.094, 16.281], [1.053, 6.9, 18.163], [-1.347, 10.106, 18.167], [0.25, 1.291, 18.174], [-2.159, 4.494, 18.173], [-4.565, 7.701, 18.186], [0.655, 4.087, 18.179], [-1.748, 7.301, 18.171], [-4.156, 10.501, 18.174], [-2.561, 1.682, 18.164], [-4.963, 4.899, 18.182], [-0.553, 5.702, 20.065], [-2.942, 8.904, 20.087], [2.644, 8.102, 20.08], [-3.749, 3.291, 20.074], [-6.175, 6.499, 20.1], [2.248, 5.301, 20.084], [-0.139, 8.503, 20.081], [-6.566, 3.688, 20.082], [-0.962, 2.887, 20.082], [-3.339, 6.098, 20.09]]}, "structure_relaxed_in_r2scan": {"lattice_angstrom": [[4.01, 8.019, 0.0], [-8.019, 4.01, 0.0], [-0.637, -3.819, 36.307]], "species": ["Ir", "Ir", "Ir", "Ir", "Ir", "Ta", "Ta", "Ta", "Ta", "Ta", "Ir", "Ir", "Ir", "Ir", "Ir", "Ir", "Ir", "Ir", "Ir", "Ir", "As", "As", "As", "Ga", "Ga", "Ga", "Ga", "Ga", "Ga", "As", "As", "As", "As", "As", "Ga", "Ga", "Ga", "Ga", "Ga", "As", "As", "As", "As", "As", "Ga", "Ga", "Ga", "Ga", "Ga", "As", "As", "As", "As", "As", "Ga", "Ga", "Ga", "Ga", "Ga", "As", "As", "As", "As", "As", "Ga", "Ga", "Ga", "Ga", "Ga", "As", "As", "As", "As", "As", "Ga", "Ga", "Ga", "Ga", "Ga", "As", "As", "As", "As", "As", "Ga", "Ga", "Ga", "Ga", "Ga", "As", "As", "As", "As", "As", "Ga", "Ga", "Ga", "Ga", "Ga", "Ga", "As", "As", "As", "Ir", "Ir", "Ir", "Ir", "Ir", "Ir", "Ir", "Ir", "Ir", "Ir", "Ta", "Ta", "Ta", "Ta", "Ta", "Ir", "Ir", "Ir", "Ir", "Ir", "Ir", "Ir", "Ir", "Ir", "Ir", "Ir", "Ir", "Ir", "Ir", "Ir", "Ta", "Ta", "Ta", "Ta", "Ta", "Ir", "Ir", "Ir", "Ir", "Ir", "Ir", "Ir", "Ir", "Ir", "Ir", "Ir", "Ir", "Ir", "Ir", "Ir"], "cartesian_positions_angstrom": [[0.487, 2.307, -14.389], [-4.305, 8.67, -14.389], [1.239, 7.957, -14.352], [-5.094, 3.093, -14.34], [-1.938, 5.51, -14.33], [-4.729, 5.892, -14.336], [-3.945, 11.515, -14.327], [0.853, 5.118, -14.31], [-2.311, 2.683, -14.301], [-1.49, 8.33, -14.298], [2.489, 6.283, -12.594], [-6.335, 4.721, -12.52], [-2.744, 9.911, -12.521], [-1.125, 1.086, -12.499], [-0.716, 3.878, -12.504], [-5.913, 7.485, -12.497], [-3.133, 7.137, -12.451], [-0.318, 6.713, -12.441], [-3.504, 4.297, -12.4], [0.108, 9.532, -12.344], [0.418, 2.277, -10.999], [-4.595, 5.908, -10.953], [-4.463, 8.951, -10.923], [-5.388, 3.101, -10.821], [1.45, 7.62, -10.832], [-1.522, 8.312, -10.763], [-1.645, 5.45, -10.726], [-2.399, 2.472, -10.527], [-6.108, 6.117, -8.939], [-1.983, 4.07, -8.665], [1.899, 8.338, -8.578], [-2.002, 7.815, -8.468], [1.988, 4.393, -8.391], [-5.969, 3.758, -8.463], [3.891, 7.922, -7.184], [-0.021, 8.023, -7.118], [-4.024, 8.049, -7.075], [-0.023, 4.024, -7.057], [-3.937, 4.004, -7.092], [-3.994, 1.999, -5.662], [-3.998, 6.018, -5.676], [-4.009, 10.026, -5.643], [-0.012, 1.951, -5.718], [-0.015, 6.033, -5.647], [2.005, 6.015, -4.253], [-2.005, 2.005, -4.253], [-2.005, 6.015, -4.253], [-2.005, 10.024, -4.253], [-6.015, 6.015, -4.253], [2.005, 8.019, -2.835], [-2.005, 4.01, -2.835], [-2.005, 8.019, -2.835], [-6.015, 4.01, -2.835], [2.005, 4.01, -2.835], [-4.01, 8.019, -1.418], [4.01, 8.019, -1.418], [0.0, 4.01, -1.418], [0.0, 8.019, -1.418], [-4.01, 4.01, -1.418], [-4.01, 10.024, 0.0], [0.0, 2.005, 0.0], [0.0, 6.015, 0.0], [-4.01, 2.005, 0.0], [-4.01, 6.015, 0.0], [-2.005, 6.015, 1.418], [-2.005, 10.024, 1.418], [-6.015, 6.015, 1.418], [2.005, 6.015, 1.418], [-2.005, 2.005, 1.418], [-2.005, 8.019, 2.835], [-6.015, 4.01, 2.835], [2.005, 4.01, 2.835], [2.005, 8.019, 2.835], [-2.005, 4.01, 2.835], [0.0, 4.01, 4.253], [0.0, 8.019, 4.253], [-4.01, 4.01, 4.253], [-4.01, 8.019, 4.253], [0.0, 0.0, 4.253], [-0.013, 5.991, 5.668], [-3.994, 1.998, 5.64], [-4.002, 6.047, 5.641], [-3.952, 10.013, 5.729], [0.018, 2.016, 5.687], [-5.981, 6.071, 7.1], [-2.011, 1.979, 7.073], [1.998, 5.987, 7.079], [-2.025, 6.0, 7.103], [-1.89, 9.906, 7.183], [-2.433, 4.014, 8.406], [-5.617, 4.05, 8.475], [1.685, 8.012, 8.424], [-2.254, 7.908, 8.606], [1.95, 4.017, 8.664], [-4.034, 11.914, 8.925], [-4.282, 7.605, 10.4], [-2.098, 4.501, 10.748], [0.731, 4.34, 10.785], [-1.447, 7.461, 10.831], [-4.964, 4.649, 10.831], [0.265, 1.395, 10.953], [-2.803, 1.546, 10.936], [-4.156, 10.423, 11.0], [-3.385, 6.128, 12.309], [-0.984, 2.878, 12.429], [-0.558, 5.701, 12.446], [-6.176, 6.521, 12.421], [2.673, 8.117, 12.488], [2.27, 5.302, 12.521], [-2.957, 8.896, 12.498], [-3.757, 3.27, 12.518], [-6.593, 3.686, 12.516], [-0.134, 8.501, 12.601], [-2.18, 4.526, 14.296], [-4.546, 7.71, 14.3], [1.037, 6.866, 14.318], [0.26, 1.285, 14.336], [-1.357, 10.086, 14.328], [0.636, 4.072, 14.333], [-4.956, 4.924, 14.338], [-1.811, 7.25, 14.35], [-2.516, 1.71, 14.386], [-4.163, 10.511, 14.391], [-0.554, 5.686, 16.252], [-2.969, 8.892, 16.259], [2.665, 8.105, 16.263], [-3.764, 3.302, 16.253], [-6.168, 6.502, 16.265], [2.255, 5.272, 16.26], [-0.156, 8.496, 16.245], [-6.57, 3.713, 16.261], [-0.951, 2.899, 16.267], [-3.362, 6.09, 16.265], [1.049, 6.896, 18.143], [-1.35, 10.106, 18.149], [0.244, 1.289, 18.16], [-2.16, 4.492, 18.155], [-4.566, 7.696, 18.167], [0.648, 4.09, 18.156], [-1.752, 7.295, 18.153], [-4.164, 10.502, 18.154], [-2.561, 1.686, 18.149], [-4.959, 4.899, 18.159], [-0.557, 5.696, 20.043], [-2.938, 8.905, 20.046], [2.636, 8.098, 20.047], [-3.75, 3.285, 20.041], [-6.174, 6.499, 20.062], [2.243, 5.304, 20.051], [-0.148, 8.503, 20.042], [-6.562, 3.679, 20.043], [-0.964, 2.885, 20.057], [-3.347, 6.098, 20.055]]}}], "notes_on_the_results": {"notes": ["in cell 1 the two interfaces together are rich in the semiconductor's anions, as the search could choose among a face's endings and add atoms; a real contact with fewer to draw on could have another barrier", "the search could add or remove atoms at the chemical potentials given, as if from a reservoir, and the interface energy includes what that gained; had the two crystals been their only source, with pure elements left over, the same cells would give 1.75 J/m², or less if those elements reacted in turn", "the calculated gap is 0.2 to 0.4 eV narrower than the measured one"]}, "run_times": ["structure search with the learned potential PET-MAD, 4 runs (118 to 153 atoms): 488 to 623 s each on 16 vCPUs (Intel Xeon).", "r²SCAN relaxation in our DFT code, 2 runs (124 to 153 atoms): 147 to 511 s each on 16 vCPUs (AMD EPYC, Intel Xeon).", "r²SCAN single point in our DFT code (124 atoms): 870 s on 16 vCPUs (AMD EPYC).", "r²SCAN single point in our DFT code (153 atoms): 206 s on 60 vCPUs (AMD EPYC)."]}